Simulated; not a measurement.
{"formula": "Ba2Pd2Ga", "space_group": "R-3m", "property": "plasma frequency and Fermi velocity", "method": {"name": "r²SCAN+rVV10", "program": "The DFT code and BoltzTraP2 26.3.1", "known_error": "In our tests on 28 metals, its plasma frequencies missed the measured ones by 13% in the median and were mostly too high, most of all in the magnets Fe and FeSn, at 1.7 and 2.6 times the measured."}, "notes": ["BoltzTraP2 interpolated the bands from 438 irreducible k-points. The sums over the Fermi surface are at 300 K, without spin–orbit coupling. The plasma frequency is Drude's, unscreened. All electrons are taken to have one mean free path λ, which isn't calculated. Correlations that make electrons heavier are left out.", "These are the figures of the magnetic order that is given, and can change much with that order.", "The remaining notes are on the crystal's structure and ground state.", "r²SCAN+rVV10 can give a metal moments that are too large, or that the real one lacks, and can choose the wrong order."], "caution": "The crystal's structure or ground state is in some doubt; see the notes after the results.", "structure": {"cell": {"a": 4.401, "c": 28.487}, "sites": [["Ba", "6c", 0, 0, 0.4259], ["Pd", "6c", 0, 0, 0.3126], ["Ga", "3a", 0, 0, 0]], "relaxed_in": "r²SCAN+rVV10", "starting_structure": "a calculated one from the Alexandria database"}, "values": {"plasma_frequency_eV": 3.8, "rms_fermi_velocity_1e5_m_per_s": 5.6, "resistivity_times_mean_free_path_1e-16_ohm_m2": 21.0, "lowest_plasma_frequency_eV": 1.9, "highest_plasma_frequency_eV": 4.46, "resistivity_times_mean_free_path_along_best_axis_1e-16_ohm_m2": 16.0, "resistivity_times_mean_free_path_along_worst_axis_1e-16_ohm_m2": 56.5, "spin_polarisation_of_current_percent": 5}, "ground_state": {"method": "r²SCAN+rVV10", "program": "dft", "energy_above_hull_meV_per_atom": 58, "magnetic_order": "ferromagnetic", "kind_of_order_is_decided_in_this_method": false}, "notes_on_the_results": {"notes": ["The plasma frequency is 4.46 eV in the ab plane and 1.90 along c, with a root mean square of 3.80.", "The resistivity times λ is 16.0 × 10⁻¹⁶ Ω m² in the ab plane and 56.5 along c, with a harmonic mean of 21.0.", "The mean plasma frequency is 2.76 eV for the majority spin and 2.61 eV for the minority spin, which add in squares. In these sums the two spins have 0.33 and 0.24 states per eV and atom, with root-mean-square velocities of 5.34 and 5.94 × 10⁵ m/s. With one relaxation time, the current's spin polarisation is 5%, in favour of the majority spin.", "The remaining notes are on the crystal's structure and ground state.", "Another structure of this formula, one built by analogy with a form of Ca₂Pd₂Ga, in space group C2/c, lies 51 meV per atom below the crystal.", "The magnetic order is undecided, since no order with opposed spins was tried."]}, "run_times": {"this_property": ["r²SCAN+rVV10 single point with band energies, 5 runs (5 atoms, 722 k-points, spin-polarised): from 13 s (bands at 66 k-points) to 50 s (bands at 320 k-points) on 16 vCPUs (Intel Xeon), summing to 2.3 min.", "BoltzTraP2, band interpolation and Boltzmann transport, 3 runs (5 atoms, 7 bands): from 7 s (438 irreducible k-points) to 9 s (144 irreducible k-points) on 4 vCPUs, summing to 24 s.", "Together these used 39 vCPU-minutes."]}}